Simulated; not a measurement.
{"formula": "Fe2Co", "space_group": "I4/mmm", "property": "magnetic ground state among collinear orders", "method": {"name": "r²SCAN", "program": "dft", "known_error": "On metals of V to Ni other than oxides and halides in our tests, it told rightly whether a magnet has a net moment or is an antiferromagnet in 82 of 96, made strong magnets' net moments 14% too large on average, and gave moments to 13 of 22 that have no magnetic order. Its competing phases and elements may have used one too. Put on one zero, their energies agreed within 0.13 meV per atom in nine of ten, but about one magnetic run in fifty ended in another state."}, "notes": ["The moments are spins alone, and a site's is that within a sphere whose radius is about 0.4 of its atom's shortest bond.", "Moments that are too large can reverse the polarisation's sign, as they do in iron.", "In our tests r²SCAN made most magnetic metals' net moments too large, a few by over half. A weak moment can be several times too large, and even a large one may not be real."], "caution": "Some of these results are doubtful; see the notes after them.", "structure": {"cell": {"a": 2.833, "c": 8.612}, "sites": [["Fe", "4e", 0, 0, 0.3367], ["Co", "2a", 0, 0, 0]], "relaxed_in": "r²SCAN", "starting_structure": "a calculated one from the Alexandria database"}, "values": {"magnetic_order": "ferromagnetic", "kind_of_order_is_decided_in_this_method": true, "net_moment_μB_per_formula_unit": 7.44, "magnetisation_T": 2.51, "site_moments_μB": {"Fe": 2.94, "Co": 1.95}, "spin_polarisation_at_fermi_level_percent": -14, "list_of_orders": [{"order": "parallel spins", "energy_meV_per_magnetic_atom": 0}, {"order": "spins opposed in 1/4 of the Co–Fe pairs at 2.45 Å, 1/4 of the Fe–Fe pairs at 2.50 Å and half at 2.83 Å", "energy_meV_per_magnetic_atom": 267}, {"order": "spins opposed in half of the Co–Fe pairs at 2.45 Å, none of the Fe–Fe pairs at 2.50 Å and none at 2.83 Å (1.3 μB on Co)", "energy_meV_per_magnetic_atom": 297}]}, "measured": ["Measured on Fe2Co (phase not stated): saturation magnetisation 2.43 T (298 K, saturation induction, approximate composition)."], "ground_state": {"method": "r²SCAN", "program": "dft", "energy_above_hull_meV_per_atom": 0}, "notes_on_the_results": {"notes": ["By their coarse meshes of k-points, the list's energies can be several meV off.", "The polarisation is averaged over about 0.1 eV, and is negative since it favours the minority spin.", "This is the lowest state found from 13 collinear starts. The list's distances and energies, per Fe or Co atom, are from rougher runs with fewer k-points, on the structure relaxed from parallel spins. With the two compared states relaxed and with the full k-points, the best other state of short period lies 279 meV per Fe or Co atom higher. An order that turns over less often, as with two layers up and two down, lies closer to parallel spins, at +252 meV per Fe or Co atom with the full k-points, but isn't counted as the best other state. The list leaves out further states, from +302 up."]}}